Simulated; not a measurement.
{"formula": "Ba4NiTc2O12", "space_group": "R-3m", "property": "refractive index and optical absorption", "method": {"name": "r²SCAN+U by independent particles, moved to HSE06's gap, without excitons, local fields, phonons or spin–orbit coupling", "program": "dft", "known_error": "We have no test on magnets, and in our tests on 54 other crystals with direct gaps over 1.2 eV, it missed the refractive index measured below the gap by 3% on average."}, "notes": ["In a magnet one shift for all transitions is crude, and those within an ion's own shell, which colour many such crystals, are missing.", "The onsets share the error of HSE06's gap. In our tests on 44 magnetic insulators of 3d metals, HSE06 missed the measured gap, mostly an edge of absorption, by 0.7 eV on average, and was usually too wide.", "Coordinates of k are in the reciprocal axes of the conventional cell.", "The remaining notes are on the crystal's structure and ground state.", "In our tests on oxides of divalent Mn or Ni, the gap in r²SCAN with a U was mostly too narrow, by up to 1.8 eV.", "r²SCAN+U can choose the wrong magnetic order, or give one to a crystal that really has none."], "caution": "The crystal's structure or ground state is in some doubt; see the notes after the results.", "structure": {"cell": {"a": 5.685, "c": 27.618}, "sites": [["Ba", "6c", 0, 0, 0.1291], ["Ba", "6c", 0, 0, 0.2925], ["Ni", "3a", 0, 0, 0], ["Tc", "6c", 0, 0, 0.4196], ["O", "18h", 0.1562, 0.8438, 0.4545], ["O", "18h", 0.1585, 0.8415, 0.623]], "relaxed_in": "r²SCAN+U (U = 2.4 eV on Ni)", "starting_structure": "a guess, made by putting other elements into another crystal's structure, and relaxing or resizing it with learned potentials"}, "values": {"refractive_index_at_long_wavelengths": 2.52, "electronic_permittivity": 6.34, "refractive_index_at_589_nm": 2.84, "birefringence_at_long_wavelengths": 0.014, "birefringence_at_589_nm": 0.001, "abbe_number": null, "onset_of_direct_absorption_at_1_per_μm_eV": 2.46, "onset_above_band_gap_eV": 0.12, "onset_of_direct_absorption_at_10_per_μm_eV": 2.59, "direct_absorption_at_589_nm_per_μm": 0, "efficiency_of_an_ideal_solar_cell_0.5_μm_thick_by_direct_absorption_percent": 13.3}, "ground_state": {"method": "r²SCAN+U", "program": "dft", "energy_above_hull_meV_per_atom": 0, "magnetic_order": "ferromagnetic", "kind_of_order_is_decided_in_this_method": false}, "notes_on_the_results": {"notes": ["Every transition is moved up by 0.82 eV, which makes the least direct gap 2.35 eV, as in HSE06. That is also its band gap, to within 0.02 eV.", "The transition across r²SCAN+U's least direct gap, at the zone-boundary point k = (0.5, 0, 0.5), is forbidden or nearly so: its Kane energy 2|p|²/m is under 0.01 eV. The first transition at that point whose mean Kane energy is 1 eV or more lies 1.06 eV higher.", "Some polarisation reaches 1 per μm at 2.44 eV, and at 2.54 eV all of them do, a spread of 0.09 eV. By axis, it is first reached at 2.44 eV across c and 2.54 eV along c.", "Up to 9 eV, the mean ε₂, smoothed by 0.1 eV, has peaks of 10 at 3.8 eV, 1.8 at 5.7 eV and 5.3 at 7.3 eV.", "The mean index rises by 0.5870 from 656 to 486 nm, for an Abbe number of 3.1, which doesn't count, since the crystal absorbs at or near those wavelengths.", "Sunlight (AM1.5G) offers 8.4 mA/cm² above the band gap of 2.34 eV, of which a film 500 nm thick on a mirror, with no reflection at its front, absorbs 7.1. With only the radiative loss of a perfect absorber with that gap, a film's efficiency would be 13.3%.", "The remaining notes are on the crystal's structure and ground state.", "The magnetic order is undecided, since the lowest states are too close to rank with confidence."]}, "run_times": {"this_property": ["HSE06 single point with band energies (19 atoms, 32 k-points, bands at 1 k-point, spin-polarised): 30 s on 16 vCPUs (Intel Xeon).", "r²SCAN+U single point with independent-particle optics (19 atoms, 200 k-points, 172 bands, k·p interpolation between the k-points, spin-polarised): 79 s on 16 vCPUs (Intel Xeon).", "r²SCAN+U single point with independent-particle optics (19 atoms, 200 k-points, 1 k-point for the optics, 63 empty bands, spin-polarised): 46 s on 16 vCPUs (Intel Xeon).", "Together these used 41 vCPU-minutes."]}}